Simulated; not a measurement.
{"formula": "Ca3Sn13", "space_group": "Amm2", "property": "Mössbauer parameters", "of": {"nucleus": "119Sn"}, "method": {"name": "r²SCAN", "program": "dft", "known_error": "In our tests its isomer shifts missed 27 measured ones by 0.12 mm/s on average, and its splittings were typically a quarter off, and too large for tin(II)."}, "notes": ["The parameters are for atoms at rest. Velocities are for the γ ray of 23.87 keV. The splitting has the sign of eQVzz, for the excited level's tabulated quadrupole moment Q of −132 mb (Stone, IAEA, INDC(NDS)-0833, 2021). A site's number counts its element's sites in the structure's order.", "The isomer shift is against CaSnO₃ or SnO₂, from the density at the nucleus by a straight line that is fitted to the measured shifts of 27 sites. How well it ranks similar crystals hasn't been tested.", "Spin–orbit coupling is left out, which can move the gradients at and beside Sn. In our tests it moved some heavy elements' by next to nothing, and Bi's in Bi₂Se₃ by over half.", "Where the asymmetry is near 1, the signs and Vzz's axis say little.", "The remaining notes are on the crystal's structure and ground state.", "r²SCAN puts grey tin, the reference for Sn, about 0.1 eV per atom too far below white tin, the metal (against the real difference in Mehl et al., arXiv:2010.07168). So a metal's formation energy can be about 0.1 eV too high for each Sn atom, as our fit to measured intermetallics also finds, with a wide scatter. That changes its energy above the hull only where elemental Sn is a competing phase."], "caution": "The crystal's structure or ground state is in some doubt; see the notes after the results.", "structure": {"cell": {"a": 11.269, "b": 6.716, "c": 11.631}, "sites": [["Ca", "2a", 0, 0, 0], ["Ca", "4c", 0.2371, 0, 0.3384], ["Sn", "2a", 0, 0, 0.5194], ["Sn", "2b", 0.5, 0, 0.1184], ["Sn", "2b", 0.5, 0, 0.5458], ["Sn", "4c", 0.2492, 0, 0.8303], ["Sn", "4d", 0, 0.2302, 0.7441], ["Sn", "4e", 0.5, 0.2243, 0.8322], ["Sn", "8f", 0.2507, 0.2396, 0.5928]], "relaxed_in": "r²SCAN", "starting_structure": "a calculated one from the Alexandria database"}, "values": {"sites": {"Sn1": {"isomer_shift_mm_per_s": 2.49, "quadrupole_splitting_mm_per_s": -0.56, "Vzz_1e21_V_per_m2": 5.97, "asymmetry": 0.89, "Vzz_axis": "along a"}, "Sn2": {"isomer_shift_mm_per_s": 2.82, "quadrupole_splitting_mm_per_s": 0.58, "Vzz_1e21_V_per_m2": -6.94, "asymmetry": 0.15, "Vzz_axis": "along c"}, "Sn3": {"isomer_shift_mm_per_s": 2.81, "quadrupole_splitting_mm_per_s": 0.44, "Vzz_1e21_V_per_m2": -5.32, "asymmetry": 0.18, "Vzz_axis": "along c"}, "Sn4": {"isomer_shift_mm_per_s": 2.58, "quadrupole_splitting_mm_per_s": -0.93, "Vzz_1e21_V_per_m2": 10.3, "asymmetry": 0.75, "Vzz_axis": "at 62° to its shortest bond (to Sn)"}, "Sn5": {"isomer_shift_mm_per_s": 2.5, "quadrupole_splitting_mm_per_s": 0.46, "Vzz_1e21_V_per_m2": -5.43, "asymmetry": 0.39, "Vzz_axis": "towards a neighbouring Ca"}, "Sn6": {"isomer_shift_mm_per_s": 2.65, "quadrupole_splitting_mm_per_s": -0.5, "Vzz_1e21_V_per_m2": 5.93, "asymmetry": 0.32, "Vzz_axis": "along c"}, "Sn7": {"isomer_shift_mm_per_s": 2.73, "quadrupole_splitting_mm_per_s": 0.9, "Vzz_1e21_V_per_m2": -10.1, "asymmetry": 0.68, "Vzz_axis": "towards a neighbouring Ca"}}, "mean_isomer_shift_mm_per_s": 2.65}, "ground_state": {"method": "r²SCAN", "program": "dft", "energy_above_hull_meV_per_atom": 126, "magnetic_order": "none"}, "notes_on_the_results": {"notes": ["At Sn5, a coarser mesh of k-points changes the quadrupole splitting by 0.03 mm/s.", "At Sn6, a coarser mesh of k-points changes the quadrupole splitting by 0.03 mm/s.", "By Löwdin's projections, Sn2's valence shell holds 1.67 s and 2.37 p electrons, of which the p orbital along the axis of Vzz holds 0.85 electrons, and the two across it 0.76 each on average; Sn4's valence shell holds 1.59 s and 2.52 p electrons, of which the p orbital along the axis of Vzz holds 0.73 electrons, and the two across it 0.89 each on average; Sn7's valence shell holds 1.63 s and 2.46 p electrons, of which the p orbital along the axis of Vzz holds 0.92 electrons, and the two across it 0.77 each on average. These counts move charge from anions to cations, so they compare only between sites with like neighbours, and to about 0.03 electron. In our tests an imbalance of under 0.2 electron followed the gradient poorly. In a few test crystals an s electron was worth about +3.6 mm/s of shift, and a p electron −0.4.", "The remaining notes are on the crystal's structure and ground state.", "The crystal's relaxation moved far from the starting structure."]}, "run_times": {"this_property": ["r²SCAN single point with electric field gradients, 2 runs (16 atoms): 24 s (216 k-points) and 35 s (500 k-points) on 16 vCPUs (Intel Xeon).", "r²SCAN single point (16 atoms, 240 k-points): 57 s on 16 vCPUs (Intel Xeon).", "Together these used 31 vCPU-minutes."]}}